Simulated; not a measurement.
{"formula": "Nd3WO6(BO3)", "space_group": "P6_3", "property": "orbital make-up of the electronic states", "method": {"name": "r²SCAN, with Löwdin's projections of the states", "program": "our DFT code", "known_error": "In our tests on 61 crystals, our DFT code and VASP agreed within 0.05 eV on a centre and 1 point on a share nine times in ten, but another choice of orbitals often changes a share by 10 to 60% of itself, and typically moves a centre by 0.1 eV, or by 0.3 for an early metal's d and 0.7 for a metal's p."}, "notes": ["Our DFT code projects the states on free atoms' orbitals, made orthogonal by Löwdin's method, and our own script averages over energy, so counts and shares are approximate.", "A shell's centre is the mean energy of the middle 80% of its filled states, over all its element's atoms, and its marks are the means around their 10% and 90% points. Its count includes its share of the bonds, so a formally empty shell has one too.", "What a shell has below the lowest energy that is counted, as in the 2s bands of N, O and F, is left out, so its count can be short.", "Energies are from the valence-band top, and states are counted down to −12 eV. A shell may have gaps between its marks, so its centre is a mean and needn't be a level. Weight in a distant band can pull a mark far out, and the centre too.", "The shares of the highest filled and the lowest empty state are means over any states that are degenerate with them. Those within 0.3 eV can differ, since a flatter band nearby can outweigh that state.", "The rest of the states lies in shells that aren't named, such as most elements' outer s, or in no orbital, as between the atoms. Most metals' empty p shells aren't projected on, so their neighbours' counts and shares take in part of that weight.", "The d shell of Nd is wide enough to take in part of the neighbours' states, so its weight in the filled states can be too high.", "These states are calculated without spin–orbit coupling, which would split W 5d.", "The remaining notes are on the crystal's structure and ground state.", "Nd is calculated as trivalent, with its 4f electrons held in the core, so their moment and levels are left out. Its PAW file is pslibrary's, regenerated with an added f projector that was set by agreement with VASP.", "The gap in r²SCAN is usually too narrow, but the 4f levels that are left out, above all Pr's and Tb's, can really lie inside a wide gap, and make the real one narrower still.", "The ground state's values with spin–orbit coupling are our DFT code's without it, plus the changes that VASP finds in r²SCAN, since our DFT code can't add it with our PAW files that hold 4f electrons in the core."], "values": {"filled_shells": {"Nd 5d": {"electrons_per_atom": 1.1, "centre_eV": -2.53, "lower_mark_eV": -4.6, "upper_mark_eV": -0.7}, "W 5d": {"electrons_per_atom": 3.0, "centre_eV": -3.97, "lower_mark_eV": -4.5, "upper_mark_eV": -2.8}, "B 2p": {"electrons_per_atom": 1.0, "centre_eV": -4.14, "lower_mark_eV": -5.0, "upper_mark_eV": -2.4}, "O 2p": {"electrons_per_atom": 4.9, "centre_eV": -1.99, "lower_mark_eV": -4.4, "upper_mark_eV": -0.4}}, "shares_within_0.3_eV_of_the_valence_band_top_percent": {"O 2p": 94, "Nd 5d": 3, "the rest": 3}, "shares_within_0.3_eV_of_the_conduction_band_bottom_percent": {"W 5d": 62, "O 2p": 21, "Nd 5d": 10, "the rest": 7}, "shares_of_the_highest_filled_state_percent": {"O 2p": 96, "Nd 5d": 2, "the rest": 2}, "shares_of_the_lowest_empty_state_percent": {"W 5d": 63, "O 2p": 18, "Nd 5d": 10, "B 2p": 1, "the rest": 8}}, "structure": {"cell": {"a": 8.709, "c": 5.532}, "sites": [["Nd", "6c", 0.0841, 0.3589, 0], ["W", "2b", "1/3", "2/3", 0.4588], ["B", "2a", 0, 0, 0.3425], ["O", "6c", 0.046, 0.1755, 0.3505], ["O", "6c", 0.1389, 0.621, 0.2329], ["O", "6c", 0.2003, 0.7288, 0.6615]], "relaxed_in": "r²SCAN", "starting_structure": "a calculated one from the Materials Project"}, "ground_state": {"method": "r²SCAN", "program": "our DFT code", "energy_above_hull_meV_per_atom": 0, "magnetic_order_without_4f_moments": "none"}, "run_times": {"this_property": ["Our DFT code, r²SCAN single point with density of states (28 atoms, 80 k-points, 640-point k-mesh for the density of states): 76 s on 16 vCPUs (AMD EPYC)."]}}